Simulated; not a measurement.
{"step": "Rh(acac)(cod)* → Rh(acac)* + cod*", "covered_by": "CH3*, 4 in the cell, or 2.5 a nm²", "abbreviations": {"acac": "acetylacetonate, C5H7O2", "cod": "1,5-cyclooctadiene, C8H12"}, "face": "Rh(111)", "about": "Part of a network of reactions for the thermal atomic layer deposition of Rh on itself. The slab was cut from the crystal at rev-vdW-DF2's lattice (a = 3.811 Å), and is 6.6 Å thick, with its lowest 50% of atoms held. In rev-vdW-DF2's tests of this slab with Cl, CO and an adatom, a finer k-mesh than the energies' moved an energy of adsorption by up to 0.01 eV (0.6%), a wider cell (where the site was the same) by 0.04 eV (2.1%), and more held layers by 0.06 eV (3.0%), where the percentages are of those energies' mean size. The clean slab has no moment in rev-vdW-DF2, but r²SCAN+rVV10 has a magnetic state that is 3 meV an atom lower, which isn't used.", "method": "Plane-wave PAW DFT in our DFT code. rev-vdW-DF2 made the structures and vibrations, from starts that learned potentials proposed, and r²SCAN+rVV10, optB88-vdW and RPBE are single points on those structures. optB88-vdW is close kin to rev-vdW-DF2, so their agreement shows little. RPBE has no dispersion, so it binds large fragments too weakly, to the slab and to each other. A star marks what is adsorbed. Energies are electronic, with no zero-point energy unless they say so. PET-MAD ran with D3 dispersion. The slab is Rh100, with its lowest 50 atoms held, in a cell of 1.57 nm² by 25 Å, with a dipole correction. Its k-mesh is 2×2 shifted for structures and 3×3 for energies, which are extrapolated from a Gaussian smearing of 0.2 eV. Each energy had a search for lower electronic states. rev-vdW-DF2's also tested for a magnet, and the other methods have spin only where it found one. In a bond or a structure the slab's atoms are marked (s) and the layer's (l), and z is from the slab's highest atom under the layer alone. Atoms count as bonded within 1.22 times the sum of their covalent radii plus 0.1 Å, and hollows of different stacking aren't told apart. Wavenumbers are with the slab held still, so by the reduced mass the stretch of a bond to one of its atoms is too low, by up to about half where that atom is much the lighter. The layer is held still too, so the stretch of a heavy atom's bond to one of its light atoms can be several times too low. The layer's copies are spectators, and whatever the equation names is added to them. Every structure has that same count, which stay whole on the slab but are arranged anew, and its energy is taken against the layer alone, as its own search arranged it, which needn't be the lowest way. What is added can squeeze the spectators into the rest of a small cell, which can cost more than on a wide face at this coverage. Only a metal atom that is added, bare or in a complex, may bond to spectators, and not if one of its ligands is their like. Any other bond to one counts as another species, and so as another step. Whether such a layer would form, or last at a process's temperature, isn't tested here. Each reactant and product is at its lowest found, in a cell of its own with the whole layer. But Rh(acac)(cod)* was sought by landing the free molecule, so a lower form may lie behind a barrier. A path may pass through such a form, and the values still count from the given one.", "the_layer_alone_in_rev-vdW-DF2": {"copies_by_their_bonds": {"C to 3 Rh": 4}}, "search": "The learned potential PET-MAD began 32 scans, tried tops in 80 further arrangements of the spectators, and refined the lowest. DFT tried 1 of its lowest paths, and a lower one may exist. Moves between sites, of the spectators too, are taken to be faster than the step.", "known_errors": ["Against 15 barriers of small molecules on Ru, Rh, Ir and NiAl, derived from measurements (three are those of functionals that match molecular beams, one of them RPBE), the mean absolute error was 0.41 eV (46% of the mean size) in rev-vdW-DF2, 0.50 (55%) in r²SCAN+rVV10, 0.35 (39%) in optB88-vdW and 0.16 (18%) in RPBE. On average rev-vdW-DF2 put the 7 from the gas 0.56 eV (77%) too low, the 5 splittings on the surface 0.29 eV (31%) too low and the 3 recombinations 0.28 eV (22%) too high. In rev-vdW-DF2, 29 differences between them of over 0.2 eV (0.87 on average) were 58% off, and 86% had the right sign. So rev-vdW-DF2 missed our pass mark (0.2 eV and 25%, with differences under 50% off and 85% right in sign). RPBE met it. Trends between faces are barely tested. No measured case had a halogen, a precursor or a large ligand, or was on Mo or a silicide.", "In all 26 whole reactions that were checked against tabulated enthalpies (of metal halides, carbonyls and RuO₄), all four methods put the way from the gaseous precursor to the film too far uphill, by a mean 1.6 to 1.9 eV a molecule (47% to 57% of the mean size). Their spread doesn't show this error, and how it's shared among the steps is unknown.", "That check is of clean faces. Among spectators only two values were checked, water's binding among O on Ru and CO's barrier to burning among O on Rh (with 0.44 of a layer, against the measured 0.5), and the mean absolute error was 0.18 eV (20% of the mean size) in rev-vdW-DF2, 0.33 (37%) in r²SCAN+rVV10, 0.18 (21%) in optB88-vdW and 0.27 (30%) in RPBE. These are too few for a pass.", "A lower arrangement may exist. A fragment that is no step's reactant has seldom had such a start.", "Of 161 random states and tops on covered faces, a search twice as long from another seed found one lower by over 0.1 eV for 29 (18%), by 1.12 eV at most, and only a higher one for 25. It found one for 1 of the 2 that had none.", "In 14 random cases with no spin in the narrower cells, VASP's r²SCAN+rVV10 gave the saddles' heights over their two ends within 0.008 eV of this program's on average (1.0% of their mean size), and 0.04 eV at worst."], "outcome": "The top is a saddle that was converged on DFT's forces, with a negative curvature along its mode. DFT relaxations from its two sides gave the structures before and after it. Those could stop at 0.05 eV/Å, so either may be a shelf and no true minimum. It's the highest point of a path of several stages, not all of which DFT followed.", "top_above_the_reactants_eV": {"covered": {"rev-vdW-DF2": 1.59, "r²SCAN+rVV10": 1.7, "optB88-vdW": 1.57, "RPBE": 1.94, "range": "0.37 eV, 22% of their mean size (0.13 eV without RPBE)"}}, "top_above_the_free_molecule_eV": {"covered": {"rev-vdW-DF2": -0.92, "r²SCAN+rVV10": -1.26, "optB88-vdW": -1.55, "RPBE": 2.23, "range": "3.78 eV, 254% of their mean size (0.63 eV without RPBE)", "signs": "differ, but only by RPBE's"}}, "entrance": "PET-MAD pressed the molecule through the layer onto the slab and lifted it off in several ways, and DFT relaxed only the highest point of the lowest one or two, with the height of its centre held and springs that keep its bonds from stretching far, which can raise it. A point whose layer then moved by over 0.8 Å is passed over, so the easiest way in may be lower. It lay 2.8 Å from the slab, and at -0.58 eV against the free molecule in rev-vdW-DF2. So no clear barrier over the gas was seen, but the potential may hide one further in.", "rates": {"about": "By transition-state theory, at kT/h over the highest in free energy of the top and the two sides, with no tunnelling, diffusion or count of equivalent paths. Where two fragments meet, a constant is per site, and is to be multiplied by both coverages. The adsorbate's atoms vibrate harmonically on a rigid slab, with imaginary modes and those under 50 cm⁻¹ raised to that, which understates the entropy of what is loosely bound. They leave out the layer's own vibrations and the entropy of its arrangements. The products apart have no energy here, so no rise to them is counted.", "°C": [200, 300, 400], "forward": {"rev-vdW-DF2_zero_point_change_to_the_top_eV": -0.1, "rev-vdW-DF2_prefactor_over_the_top_at_300_°C_per_s": "5.5e+13", "log10_rate_constant_per_s": {"rev-vdW-DF2": [-2.2, 0.6, 2.7], "r²SCAN+rVV10": [-3.4, -0.3, 1.9], "optB88-vdW": [-2.0, 0.8, 2.8], "RPBE": [-6.0, -2.4, 0.0], "range": [4.0, 3.2, 2.8], "range_without_RPBE": [1.4, 1.1, 0.9]}}, "from_the_gas": {"about": "Of an ideal gas that is trapped at every collision, and then either leaves or takes this step, on 15 sites a nm². It assumes a free way to where the path begins, which may be a ready hole in the layer, so the real chance may be orders of magnitude lower.", "collisions_per_site_and_s_at_10_Pa": [4600.0, 4200.0, 3800.0], "log10_chance_per_collision_if_the_way_in_is_free": {"rev-vdW-DF2": [0.0, 0.0, 0.0], "r²SCAN+rVV10": [0.0, 0.0, 0.0], "optB88-vdW": [0.0, 0.0, 0.0], "RPBE": [-29.3, -25.2, -22.4], "range": [29.3, 25.2, 22.4], "range_without_RPBE": [0.0, 0.0, 0.0]}}}, "in_rev-vdW-DF2": {"apart": {"Rh(acac)(cod)*": "Rh to 2 Rh; C to 1 Rh (×3); O to 1 Rh (×2)"}, "along_the_path": {"before": {"eV_against_the_top_on_the_structures_mesh": -0.26, "parting_Rh1–C16_Å": 2.08, "bonded": "Rh to 3 Rh; C to 1 Rh (×4)"}, "top": {"eV_against_the_top_on_the_structures_mesh": 0.0, "parting_Rh1–C16_Å": 2.47, "bonded": "Rh to 3 Rh; C to 1 Rh (×5)"}, "after": {"eV_against_the_top_on_the_structures_mesh": -0.28, "parting_Rh1–C16_Å": 3.49, "bonded": "Rh to 3 Rh; C to 1 Rh (×5)"}}, "at_the_top": {"bonds_to_the_slab_Å": {"Rh1–Rh(s)": [2.47, 2.56, 2.58], "C8–Rh(s)": [2.31], "C16–Rh(s)": [2.35], "C18–Rh(s)": [2.1], "C26–Rh(s)": [2.15], "C28–Rh(s)": [2.15]}, "own_bonds_Å": {"C2–C6": 1.51, "Rh1–O7": 2.14, "C6–O7": 1.26, "C6–C8": 1.47, "C8–C10": 1.46, "C10–C11": 1.51, "Rh1–O15": 2.15, "C10–O15": 1.26, "Rh1–C16": 2.47, "Rh1–H17": 1.9, "C16–H17": 1.14, "C16–C18": 1.43, "C18–C20": 1.51, "C20–C23": 1.53, "C23–C26": 1.52, "C26–C28": 1.48, "C28–C30": 1.52, "C16–C33": 1.52, "C30–C33": 1.53}, "bader_charge_e": -0.15, "bader_charges_e": {"Rh1": 0.45, "C2": 0.0, "C6": 0.81, "O7": -1.08, "C8": -0.13, "C10": 0.81, "C11": 0.01, "O15": -1.08, "C16": -0.13, "C18": -0.07, "C20": 0.04, "C23": 0.05, "C26": -0.09, "C28": -0.1, "C30": 0.04, "C33": 0.06}, "work_function_eV": {"the_layer_alone": 4.51, "with_it": 4.16}, "wavenumbers_cm-1": "78i 62 71 79 89 100 106 109 129 141 148 156 163 174 184 203 209 215 219 243 259 271 330 338 378 388 415 436 472 492 511 543 593 634 641 648 708 732 776 786 803 820 830 886 891 910 936 953 971 973 976 980 987 996 1019 1037 1112 1142 1148 1175 1186 1190 1191 1216 1245 1268 1285 1309 1319 1322 1328 1332 1342 1344 1346 1369 1390 1392 1395 1400 1412 1415 1422 1453 1459 1498 2428 2704 2827 2856 2861 2868 2898 2913 2921 2921 2922 2926 2977 2985 2988 3004 3030 3039 3042", "to_the_nearest_spectators_Å": ["H24–H(l) 2.13", "H9–H(l) 2.14", "H29–H(l) 2.16"]}}, "notes": ["The clean face's top is no saddle.", "In RPBE the reactant lies above the free molecule at this structure, so barriers and rates from that state mean little there."], "run_times": ["a search for a fragment's layers with the learned potential PET-MAD (200 atoms): 8,396 s on 16 vCPUs (Intel Xeon).", "anneals by molecular dynamics, and relaxations with a learned potential, and not DFT (116 atoms): 115 s on one shared H100.", "relaxations with a learned potential, and not DFT (116 atoms): 1 s on one shared H100.", "rev-vdW-DF2 relaxation of a slab in our DFT code, 5 runs (116 atoms): 98 to 612 s each on 16 vCPUs (AMD EPYC, Intel Xeon).", "rev-vdW-DF2 single point on a slab in our DFT code, with a search for lower electronic states, 4 runs (116 to 151 atoms): 235 to 5,134 s each on 16 vCPUs (AMD EPYC, Intel Xeon).", "a search for a fragment's poses with the learned potential PET-MAD (135 atoms): 2,110 s on 16 vCPUs (AMD EPYC).", "a search for a step's saddles with the learned potential PET-MAD, 2 runs (135 to 151 atoms): 6,785 to 7,950 s each on 16 vCPUs (AMD EPYC, Intel Xeon).", "a search for a fragment's poses among spectators with the learned potential PET-MAD (151 atoms): 2,596 s on 16 vCPUs (AMD EPYC).", "rev-vdW-DF2 search for a saddle and its ends in our DFT code, with the learned potential PET-MAD choosing the steps (151 atoms): 2,946 s on 16 vCPUs (AMD EPYC).", "r²SCAN+rVV10 single point on a slab in our DFT code, with a search for lower electronic states, 2 runs (116 to 151 atoms): 554 to 2,014 s each on 16 vCPUs (Intel Xeon).", "optB88-vdW single point on a slab in our DFT code, with a search for lower electronic states, 2 runs (116 to 151 atoms): 125 to 162 s each on 16 vCPUs (AMD EPYC, Intel Xeon).", "RPBE single point on a slab in our DFT code, with a search for lower electronic states, 2 runs (116 to 151 atoms): 159 to 366 s each on 16 vCPUs (AMD EPYC, Intel Xeon).", "rev-vdW-DF2 force constants of an adsorbate by finite differences in our DFT code, 6 runs (151 atoms): 1,582 to 4,012 s each on 16 vCPUs (AMD EPYC, Intel Xeon)."]}